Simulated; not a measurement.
{"formula": "SrCuRuO5", "space_group": "C2/c", "property": "electronic permittivity and Born charges", "method": {"name": "HSE06 perturbation theory, with the ions held, on the structure from r²SCAN, in its magnetic order", "program": "dft", "known_error": "In our tests of HSE06 on 15 magnetic insulators, beside four in which it gave no value or didn't finish, the electronic permittivity was typically 6% from the measured one, and no crystal's mean error was much over 10%, except in two compounds of Eu, whose values were 20 and 51% too high, but no tested crystal had a moment on a 4d or 5d metal."}, "notes": ["HSE06, or a U, can also open a gap in a crystal that is really a metal, and an insulator's response then doesn't apply to it.", "The indices and the reflectance, at normal incidence, hold well below the gap and above the vibrations, and the polarisability is by Clausius and Mossotti's relation. A single permittivity is a mean over directions, and the single index and the reflectance follow from the mean electronic permittivity. The principal indices are listed lowest first, and the birefringence is their spread.", "Tensors have x along a and y in the plane of a and b, and a Born tensor is that of the atom at its site's listed position, with a row for each direction of the field. An element's sites are numbered in the structure's order.", "The structure's stability wasn't tested in HSE06.", "The remaining notes are on the crystal's structure and ground state.", "r²SCAN binds monovalent Cu in oxides too weakly against divalent Cu and the metal, by about 0.1 eV for each Cu atom in our test against measurement. So it makes Cu₂O unstable against CuO and Cu, though the real one is stable.", "Without a U, r²SCAN can turn an insulating oxide or halide with moments into a metal.", "r²SCAN can give a metal moments that are too large, or that the real one lacks, and can choose the wrong order."], "caution": "Some of these results are doubtful; see the notes after them.", "values": {"electronic_permittivity": 46.4, "refractive_index": 6.81, "principal_refractive_indices": [3.14, 4.662, 10.378], "birefringence": 7.238, "reflectance_below_the_gap": 0.554, "electronic_polarisability_Å3_per_formula_unit": 22.6, "electronic_permittivity_tensor": [[79.3, 0, 44.4], [0, 21.7, 0], [44.4, 0, 38.3]], "born_charges_e": [{"site": "Sr", "mean": 4.57, "tensor": [[7.47, 0, 4.27], [0, 1.55, 0], [3.14, 0, 4.68]]}, {"site": "Cu", "mean": 8.72, "tensor": [[16.08, 0, 3.66], [0, 5.4, 0], [8.51, 0, 4.68]]}, {"site": "Ru", "mean": 7.14, "tensor": [[-1.08, -6.81, -5.65], [-5.17, 12.58, -0.97], [-4.99, -2.82, 9.93]]}, {"site": "O1", "mean": -5.34, "tensor": [[-4.83, 0, -0.6], [0, -1.62, 0], [0.01, 0, -9.57]]}, {"site": "O2", "mean": -5.39, "tensor": [[-4.75, -8.19, -1.37], [-1.29, -8.32, -3.74], [-2.17, -6.97, -3.11]]}, {"site": "O3", "mean": -2.16, "tensor": [[-4.08, 6.34, 0.53], [0.02, -0.64, 0.91], [-1.17, 3.48, -1.75]]}]}, "structure": {"cell": {"a": 6.31, "b": 9.368, "c": 7.227, "beta": 109.31}, "sites": [["Sr", "4e", 0, 0.334, 0.25], ["Cu", "4e", 0, 0.6828, 0.25], ["Ru", "4a", 0, 0, 0], ["O", "4e", 0, 0.0666, 0.25], ["O", "8f", 0.0834, 0.1913, 0.5894], ["O", "8f", 0.1918, 0.4493, 0.9357]], "relaxed_in": "r²SCAN", "starting_structure": "a calculated one from the Alexandria database"}, "ground_state": {"method": "r²SCAN", "program": "dft", "energy_above_hull_meV_per_atom": 100, "magnetic_order": "ferrimagnetic"}, "notes_on_the_results": {"notes": ["Those differ slightly, which adds to the error of any difference between the runs, and can by itself fail a check.", "The field's first k-mesh was too coarse, so HSE06's response is from a finer one.", "The crystal has no gap in r²SCAN, and a separate run found one of 0.42 eV in HSE06.", "Where the gap without exact exchange is narrow or closed, as it is here, HSE06's electronic permittivity can be far off.", "The remaining notes are on the crystal's structure and ground state.", "The ground state leaves out spin–orbit coupling, which is strong on Ru, and can change or remove the moments, and with them the order and any gap."]}, "run_times": {"this_property": ["HSE06 single point (16 atoms, 45 k-points, spin-polarised): 91 s on 16 vCPUs (Intel Xeon).", "HSE06 DFPT permittivity and Born charges with their ground state (16 atoms, 45 k-points, spin-polarised): 76 min on 32 vCPUs (Intel Xeon).", "PBEsol+U single point, 8 runs (16 atoms, spin-polarised): from 8 s (24 k-points, light settings) to 22 s (48 k-points) on 4 vCPUs (Intel Xeon), summing to 2.1 min.", "PBEsol+U single point (16 atoms, 512 k-points, spin-polarised): 32 s on 16 vCPUs (Intel Xeon).", "PBEsol+U search for the lowest filling of the orbitals, 2 runs (16 atoms, 18 k-points, spin-polarised, light settings): 13 to 67 s each on 4 vCPUs (Intel Xeon).", "PBEsol+U single point with band energies, 2 runs (16 atoms, 512 k-points, spin-polarised): 36 s (bands at 5 k-points) and 62 s (bands at 364 k-points) on 16 vCPUs (Intel Xeon).", "HSE06 DFPT permittivity and Born charges with their ground state (16 atoms, 180 k-points, further k-points of its own for the field's response, spin-polarised): 50 min on 32 vCPUs (Intel Xeon).", "Together these used 68 vCPU-hours."]}}